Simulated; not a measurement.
{"formula": "Cu2HgSnTe4", "space_group": "I-42m", "property": "point defect", "of": {"defect": "Cu on Sn's site"}, "method": {"name": "r²SCAN+rVV10 supercell at one k-point, searched from several starting structures in PBEsol, corrected for its size, and set against HSE06's band edges", "program": "VASP 6.6.1, with our DFT code for the band edges and the permittivity, and pydefect 0.10.1 for the correction", "known_error": "This sort of defect wasn't checked systematically, but donors' levels deeper than 0.1 eV were 0.4 eV from measured ones on average, and anion vacancies' 0.6 eV; formation energies were 0.5 eV off for Schottky and Frenkel pairs, nearly all in halides, and a like calculation of neutral oxygen vacancies was 0.8 eV off; those tests had no host whose gap r²SCAN closes."}, "notes": ["Charges from +1 to −3 were calculated, in a supercell of 48 atoms whose images lie 11.6 Å apart. There, at one mean-value k-point, away from Γ, VASP relaxed 14 defect structures with PBEsol, and then, with r²SCAN+rVV10, the best at each charge that the defect held. A relaxation stops, often at its first step in the second functional, once it is predicted to gain under 4 meV more in the first or 8 meV in the second, and that gain is counted. One that runs out of steps may have up to 50 meV left. The size correction (after Kumagai and Oba) uses a static permittivity of 13.0 to 14.7 by axis, from our DFT code's perturbation theory with r²SCAN. That functional gives this crystal next to no gap, so the permittivity is a rough one, from a coarse k-mesh that avoids the points of high symmetry, and with the response to a field in HSE06.", "The remaining notes are on the crystal's structure and ground state.", "r²SCAN+rVV10 puts Cu's and Ag's filled d levels too high, so such a compound's gap is typically 0.6 to 1.1 eV too narrow, and can close."], "caution": "Some of these results are doubtful; see the notes after them.", "values": {"host_band_gap_eV": 0.39, "stable_charges": [0, -1, -2], "further_charges_may_be_stable": true, "transition_levels": [{"charges": "0/-1", "above_valence_band_eV": 0.03, "below_conduction_band_eV": 0.36, "kind": "shallow acceptor"}, {"charges": "-1/-2", "above_valence_band_eV": 0.32, "below_conduction_band_eV": 0.07}], "formation_energy_with_fermi_level_at_valence_band_top_eV": {"0": 1.41, "-1": 1.44, "-2": 1.76}, "formation_energy_with_fermi_level_in_mid_gap_eV": 1.25, "growth_for_these_energies": {"favours_the_defect": "most", "chemical_potentials_from_elements_at_0_K_eV": {"Cu": -0.22, "Sn": -0.57}, "in_equilibrium_with": ["solid HgTe from the Materials Project", "solid Cu₅Sn₂Te₇ from the Materials Project"]}, "unpaired_electrons": {"-1": 0, "-2": 1}}, "structure": {"cell": {"a": 6.22, "c": 12.295}, "sites": [["Cu", "4d", 0, 0.5, 0.25], ["Hg", "2a", 0, 0, 0], ["Sn", "2b", 0, 0, 0.5], ["Te", "8i", 0.2476, 0.2476, 0.3574]], "relaxed_in": "r²SCAN+rVV10", "starting_structure": "a calculated one from the Materials Project"}, "ground_state": {"method": "r²SCAN+rVV10", "program": "our DFT code", "energy_above_hull_meV_per_atom": 2, "magnetic_order": "none"}, "notes_on_the_results": {"notes": ["Aligned by the mean electrostatic potential, HSE06's valence-band top lies 0.36 eV below r²SCAN+rVV10's, and its conduction-band bottom 0.12 eV above r²SCAN+rVV10's, whose bands overlap by 0.10 eV with the supercell's settings. Since its bands meet or nearly do, r²SCAN+rVV10's edges needn't be the same states as HSE06's, so whatever rests on them is rough. Spin–orbit coupling is left out, and may narrow that gap by up to a few tenths of an eV. Unless it is said below, a deep level stays put while those edges move, so its depth changes by that edge's shift.", "The level (0/−1) is shallow: no deeper state of its hole was found by a search that began in PBEsol, and a hydrogen-like model with a calculated band mass of 0.36 free-electron masses binds it by roughly 0.025 eV. At a charge of −1 and −2 the hole has a wide orbital made of the band's own states, so that hole's energy is counted from the valence-band top, and moves with it from r²SCAN to HSE06.", "At a charge of −2, with one unpaired electron, it has 4 Te at 2.57 Å, where Sn had 4 Te at 2.80 Å. At a charge of −1, it has 4 Te at 2.55 to 2.58 Å, where Sn had 4 Te at 2.80 Å.", "These energies put the crystal 2 meV per atom above its competing phases of other formulas, which is within the functional's error, so it is taken as level with them, which narrows the chemical potentials' range or fixes them.", "Where Cu has a partly filled d or f shell, its levels are less sure, since r²SCAN misplaces such a shell. That near the conduction-band bottom, and at so high a charge, (−1/−2) may not lie in the gap at all, given the error of the correction for the cell's size.", "The closed shell at a charge of −3 didn't come out stable, but may be, since in r²SCAN the size correction and the valence-band top's move to HSE06's come to over two thirds of its level's height.", "With the Fermi level at the valence-band top, the formation energy is 1.69 eV at a charge of +1 and 2.37 eV at −3. By these runs those charges are never stable, and in a larger cell the defect may not keep them.", "With so narrow a gap in r²SCAN the bands are far from parabolic, so the band mass is rough, and so is a shallow level's depth. Only the nearest neighbours are listed, so longer bonds may be left out."]}, "run_times": {"this_property": ["Our DFT code, r²SCAN single point, 2 runs (8 atoms): 10 s (36 k-points) and 32 s (392 k-points) on 4 vCPUs (Intel Xeon).", "Our DFT code, r²SCAN single point with band energies, 2 runs (8 atoms, 200 k-points): 13 s (bands at 100 k-points) and 20 s (bands at 301 k-points) on 16 vCPUs (AMD EPYC).", "Our DFT code, r²SCAN single point with band energies, 2 runs (8 atoms): 13 s (75 k-points, bands at 4 k-points) and 23 s (200 k-points, bands at 7 k-points) on 4 vCPUs (Intel Xeon).", "Our DFT code, HSE06 single point with band energies, 2 runs (8 atoms, 75 k-points): 35 s (bands at 1 k-point) and 80 s (bands at 3 k-points) on 16 vCPUs (AMD EPYC).", "Our DFT code, HSE06 single point (8 atoms, 75 k-points): 46 s on 16 vCPUs (AMD EPYC).", "Our DFT code, r²SCAN DFPT permittivity and Born charges with their ground state, stopped by an error (8 atoms, 32 k-points): 15 s on 16 vCPUs (AMD EPYC).", "Our DFT code, HSE06 DFPT permittivity and Born charges with their ground state (8 atoms, 32 k-points): 32 min on 16 vCPUs (AMD EPYC).", "Our DFT code, r²SCAN DFPT Γ-point phonons with their ground state (8 atoms, 32 k-points): 43 min on 4 vCPUs (Intel Xeon).", "pydefect, finite-size charge corrections, 15 runs: 2 to 3 s each on 4 vCPUs (AMD EPYC), summing to 43 s.", "Its runs, timed or not, include those on the perfect crystal, and any on an element, but not those behind its hull of competing phases."]}}